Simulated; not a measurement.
{"formula": "Cs2Te3", "space_group": "Cmc2_1", "property": "Bader charges", "method": {"name": "r²SCAN+rVV10, with Bader's analysis of the density", "program": "our DFT code", "known_error": "In our tests on over 100 crystals, our DFT code's and VASP's mean charges of an element differed by 0.01 e in the median, and by about 0.3 e at most, in perchlorates, where our DFT code's match a calculation with all the electrons."}, "notes": ["Sites are numbered by element in the order of the structure's list, and are given only where an element's atoms differ by 0.05 e or more.", "A Bader charge is not an oxidation state: in a salt it's usually smaller, and in an alloy it also counts how the atoms share the space.", "Our own script averages the atoms' charges, and gives any maximum of the density on a bond between two like atoms of a non-metal or metalloid to those atoms.", "The values leave out spin–orbit coupling.", "The remaining notes are on the crystal's structure and ground state.", "Without spin–orbit coupling, a narrow gap in r²SCAN+rVV10 of a compound of Sb, Te, Hg or Tl can be too wide as well as too narrow."], "values": {"mean_charges_e": {"Cs": 0.76, "Te": -0.5}, "charges_of_unlike_sites_e": {"Te1": -0.15, "Te2": -0.68}, "mean_basin_volumes_Å3": {"Cs": 40.9, "Te": 47.1}}, "structure": {"cell": {"a": 8.581, "b": 12.132, "c": 8.567}, "sites": [["Cs", "4a", 0, 0.0802, 0], ["Cs", "4a", 0, 0.4095, 0.2168], ["Te", "4a", 0, 0.2808, 0.6539], ["Te", "8b", 0.2495, 0.3326, 0.8516]], "relaxed_in": "r²SCAN+rVV10", "starting_structure": "a calculated one from the Materials Project"}, "ground_state": {"method": "r²SCAN+rVV10", "program": "our DFT code", "energy_above_hull_meV_per_atom": 0, "magnetic_order": "none"}, "run_times": {"this_property": ["Our DFT code, r²SCAN+rVV10 single point with Bader charges (10 atoms, 90 k-points): 41 s on 4 vCPUs (AMD EPYC)."]}}